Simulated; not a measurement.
{"formula": "Y10Os2Br15", "space_group": "P-1", "property": "relaxed structure and formation energy", "method": {"name": "r²SCAN+rVV10", "program": "dft"}, "notes": ["A learned potential took the relaxation's first steps, and DFT finished it. No distortion of lower symmetry was looked for, except any that an order of spins or orbitals brings, so the crystal may be unstable against one.", "The values with spin–orbit coupling rest on a further run, with no atom moved and the spins started along c. All the others leave it out.", "The hull is built from a list of measured and predicted phases of these elements, in the same method. Most of those were relaxed by a learned potential and then loosely by DFT, which in a few left the potential's cell as it was.", "In our tests the cohesive energies of 22 transition metals missed by 0.4 eV per atom on average, and a compound carries its elements' errors in proportion.", "A label such as Y1 counts that element's sites, in the structure's order.", "Our list of phases has no other structure of this formula, so none was compared.", "Its two gaps alone don't show whether spin–orbit coupling has inverted the bands.", "Without a U, r²SCAN+rVV10 can turn an insulating oxide or halide with moments into a metal.", "r²SCAN+rVV10 can give a metal moments that are too large, or that the real one lacks, and can choose the wrong order."], "caution": "Some of these results are doubtful; see the notes after them.", "values": {"formation_energy_eV_per_atom": -1.7, "energy_above_hull_meV_per_atom": 5, "cohesive_energy_eV_per_atom": 4.77, "band_gap_eV": 0.0, "states_at_fermi_level_per_eV_per_atom": 0.11, "unenhanced_sommerfeld_coefficient_mJ_per_K2_per_mol_of_atoms": 0.26, "density_g_per_cm3": 5.03, "volume_Å3_per_atom": 30.16, "magnetic_order": "ferromagnetic", "kind_of_order_is_decided_in_this_method": false, "net_moment_μB_per_formula_unit": 0.98, "formation_energy_with_spin_orbit_eV_per_atom": -1.699, "band_gap_with_spin_orbit_eV": 0.08, "dimensions_of_bonding": 3, "is_polar": false, "nearest_neighbours_Å": {"Y–Os": 2.61, "Y–Br": 2.85}, "neighbours": {"Y1": "1 Os at 2.70 Å, 5 Br at 2.86 to 3.04 Å and 4 Y at 3.66 to 3.76 Å", "Y2": "2 Os at 2.76 and 2.82 Å, 4 Br at 2.91 to 3.03 Å and 1 Y at 3.70 Å", "Y3": "1 Os at 2.69 Å, 5 Br at 2.85 to 3.09 Å and 3 Y (1 at 3.65, 1 at 3.73 and 1 at 3.74 Å)", "Y4": "1 Os at 2.61 Å, 5 Br at 2.91 to 3.05 Å and 2 Y at 3.65 and 3.66 Å", "Y5": "1 Os at 2.61 Å and 5 Br at 2.87 to 3.06 Å", "Os": "6 Y at 2.61 to 2.82 Å [octahedron, angles 85 to 98°]", "Br1": "4 Y (2 at 2.91 and 2 at 2.99 Å)", "Br2": "3 Y (1 at 2.93, 1 at 3.00 and 1 at 3.09 Å)", "Br3, Br4, Br6, Br7 and Br8": "3 Y at 2.85 to 3.06 Å", "Br5": "4 Y (1 at 2.98, 1 at 2.99 and 2 at 3.00 Å)"}, "shortest_distances_of_other_pairs_Å": {"Os–Os": 3.65}, "lowest_mixture_of_other_formulas": [{"formula": "Y4OsBr4", "space_group": "C2/c", "share_of_atoms": 0.615, "formation_energy_eV_per_atom": -1.464, "structure_is_from": "the Materials Project"}, {"formula": "YBr3", "space_group": "C2/m", "share_of_atoms": 0.376, "formation_energy_eV_per_atom": -2.13, "structure_is_from": "the Materials Project"}, {"formula": "YOs2", "space_group": "P6_3/mmc", "share_of_atoms": 0.009, "formation_energy_eV_per_atom": -0.308, "structure_is_from": "the Materials Project"}], "energy_above_that_mixture_meV_per_atom": 5}, "structure": {"cell": {"a": 9.282, "b": 9.936, "c": 10.639, "alpha": 91.26, "beta": 114.58, "gamma": 111.21}, "sites": [["Y", "2i", 0.194, 0.5894, 0.7211], ["Y", "2i", 0.2312, 0.9067, 0.9395], ["Y", "2i", 0.3344, 0.2564, 0.1844], ["Y", "2i", 0.4078, 0.9562, 0.6658], ["Y", "2i", 0.4715, 0.2926, 0.8974], ["Os", "2i", 0.4688, 0.8392, 0.8891], ["Br", "1a", 0, 0, 0], ["Br", "2i", 0.0828, 0.3567, 0.2386], ["Br", "2i", 0.1082, 0.697, 0.4641], ["Br", "2i", 0.1598, 0.0585, 0.6905], ["Br", "2i", 0.2404, 0.4113, 0.9459], ["Br", "2i", 0.2941, 0.7583, 0.1893], ["Br", "2i", 0.3607, 0.1127, 0.4173], ["Br", "2i", 0.3989, 0.4588, 0.6553]], "relaxed_in": "r²SCAN+rVV10", "before_relaxation": {"source": "a guess, made by putting other elements into another crystal's structure, and relaxing or resizing it with learned potentials", "space_group": "P-1", "cell": {"a": 9.433, "b": 9.916, "c": 10.793, "alpha": 91.05, "beta": 115.11, "gamma": 110.86}, "sites": [["Y", "2i", 0.1954, 0.5922, 0.7231], ["Y", "2i", 0.2211, 0.9011, 0.9375], ["Y", "2i", 0.3361, 0.2546, 0.1823], ["Y", "2i", 0.4091, 0.9567, 0.6695], ["Y", "2i", 0.4725, 0.2818, 0.9016], ["Os", "2i", 0.4702, 0.8491, 0.8921], ["Br", "1a", 0, 0, 0], ["Br", "2i", 0.0809, 0.3621, 0.2375], ["Br", "2i", 0.1116, 0.6968, 0.4686], ["Br", "2i", 0.1629, 0.0582, 0.6908], ["Br", "2i", 0.2521, 0.4148, 0.9476], ["Br", "2i", 0.2984, 0.7579, 0.1905], ["Br", "2i", 0.3691, 0.1172, 0.4175], ["Br", "2i", 0.401, 0.4614, 0.6643]]}}, "notes_on_the_results": {"notes": ["The states at the Fermi level are averaged over about 0.1 eV. Its bands overlap so little that this average may be what gives it most of them, so they and the Sommerfeld coefficient are only rough.", "Through its 4 to 5 Br, each Y shares edges with 1 to 4 Y, and corners with 4 to 8 Y (Y–Br–Y 77 to 180°). That count leaves out Os.", "The formation energy is relative to hcp Y (ferromagnetic in r²SCAN+rVV10, unlike the real metal; the moments lower that metal by about 40 meV per Y atom), hcp Os and solid Br₂.", "The magnetic order is undecided, since a rougher run with opposed spins, which are slight within the atomic spheres, ended near or below parallel spins and wasn't followed up.", "Any gap is under 0.05 eV, as the valence and conduction bands touch or nearly do."], "on_the_method": {"known_error": "On compounds with a large volume per atom in our tests, it missed measured formation enthalpies by 0.06 eV per atom and volumes by 1.7% on average. Its competing phases and elements may have used any of our builds. Put on one zero, their energies agreed within 0.13 meV per atom in nine of ten, but about one magnetic run in fifty ended in another state."}}, "run_times": {"relaxation_and_ground_state": ["The learned potential PET-MAD, first guess at the structure, which DFT may not use (27 atoms): 9 s on 4 vCPUs (AMD EPYC).", "r²SCAN+rVV10 single point, 13 runs: from 15 s (27 atoms, 36 k-points, light settings) to 3.8 min (27 atoms, 120 k-points, spin-polarised) on 16 vCPUs, summing to 17 min.", "r²SCAN+rVV10 relaxation, 3 runs (27 atoms): from 73 s (48 k-points, spin-polarised, 2 steps) to 2.2 min (3×3×3 k-mesh, spin-polarised, 7 steps) on 16 vCPUs (Intel Xeon), summing to 4.6 min.", "r²SCAN+rVV10 single point with band energies, 4 runs (27 atoms, 120 k-points, spin-polarised): from 2.9 min (bands at 59 k-points) to 7.8 min (bands at 198 k-points) on 16 vCPUs (Intel Xeon), summing to 19 min.", "r²SCAN+rVV10 single point with density of states (27 atoms, 36 k-points, 288-point k-mesh for the density of states, spin-polarised): 10 min on 16 vCPUs (Intel Xeon).", "r²SCAN+rVV10+SOC single point with density of states (27 atoms, 36 k-points, 288-point k-mesh for the density of states): 58 min on 16 vCPUs (Intel Xeon).", "r²SCAN+rVV10+SOC single point with band energies, 2 runs (27 atoms, 36 k-points): 3.1 min (with a search for the band edges over many further k-points) and 3.6 min (bands at 17 k-points) on 16 vCPUs (Intel Xeon).", "Together these used 31 vCPU-hours."]}}